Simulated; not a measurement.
{"formula": "Sr2Mn2OSe2F2", "space_group": "I4/mmm", "property": "band gap and magnetic moments under pressure", "method": {"name": "r²SCAN, from cells of slightly less and more volume with the shape and atoms relaxed, at 0 K", "program": "dft", "known_error": "In our tests of r²SCAN on nine mostly stiff crystals without moments, the gap's dE/d ln V was on average 1.0 eV from the measured one and its dE/dP 7 meV per GPa, though a soft crystal's error per GPa can be many times that, and those tests say nothing of a magnet's slopes."}, "notes": ["The remaining notes are on the crystal's structure and ground state.", "r²SCAN can choose the wrong magnetic order, or give one to a crystal that really has none."], "caution": "The crystal's structure or ground state is in some doubt; see the notes after the results.", "structure": {"cell": {"a": 4.128, "c": 18.972}, "sites": [["Sr", "4e", 0, 0, 0.1767], ["Mn", "4c", 0, 0.5, 0], ["O", "2a", 0, 0, 0], ["Se", "4e", 0, 0, 0.4002], ["F", "4d", 0, 0.5, 0.25]], "relaxed_in": "r²SCAN", "starting_structure": "a calculated one from the Materials Cloud three-dimensional crystals database, as copied in the data set Massive Atomic Diversity"}, "values": {"gap_slope_with_pressure_meV_per_GPa": -50.4, "gap_slope_with_log_volume_eV": 3.29, "least_direct_gap_slope_with_log_volume_eV": 2.79, "log_moment_slope_with_log_volume": 0.13, "hydrostatic_bulk_modulus_GPa": 65.3}, "ground_state": {"method": "r²SCAN", "program": "dft", "energy_above_hull_meV_per_atom": 0, "band_gap_eV": 1.41, "magnetic_order": "antiferromagnetic"}, "notes_on_the_results": {"notes": ["With 2% less and more volume (steps of 0.02 in ln V), and the shape and atoms relaxed, in the same magnetic order, the pressure changes by +1.36 and −1.26 GPa, which is a bulk modulus of 65.3 GPa. Each 1% of volume changes a by 0.19% and c by 0.63%.", "The r²SCAN gap changes by −67 meV when squeezed and by +65 meV when stretched, so dE/d ln V is 3.29 eV and dE/dP is −50.4 meV per GPa.", "The least direct gap changes by −57 meV when squeezed and by +55 meV when stretched, so its dE/d ln V is 2.79 eV and its dE/dP is −42.7 meV per GPa.", "The integral of the spin density's size, which is 1.04 μB per atom, changes by −0.27% when squeezed and by +0.26% when stretched, so d ln m/d ln V is 0.13.", "The remaining notes are on the crystal's structure and ground state.", "Without a U, the gap in r²SCAN of a compound with moments on an open d shell can be several times too narrow."]}, "run_times": {"this_property": ["r²SCAN relaxation in a fixed cell, 5 runs (9 atoms, 243 k-points, spin-polarised): from 11 s (1 step) to 22 s (3 steps) on 16 vCPUs (AMD EPYC), summing to 78 s.", "r²SCAN single point with band energies, 3 runs (9 atoms, 243 k-points, spin-polarised): from 9 s (bands at 45 k-points) to 16 s (bands at 64 k-points) on 16 vCPUs (AMD EPYC), summing to 36 s.", "Together these used 30 vCPU-minutes."]}}